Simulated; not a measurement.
{"material": "Ni(111) on Al₂O₃(11−20) (corundum structure)", "family": "metal films on oxides and halides", "design": {"metal": "Ni(111)", "substrate": "Al2O3(11-20)"}, "interface": "Ni(111) on Al₂O₃(11−20) (corundum structure)", "metal_structure": "fcc", "model": "A clean film on a clean face, at 0 K. It is strained to a common cell with at least six of its atoms to a layer, and never to a smaller one or a multiple of that, even where the two lattices match, so it usually meets the face at many different sites. The work of adhesion is the work to part them, or twice the metal's surface energy if that is less. The contact angle follows from it by the Young–Dupré equation.", "method": "r²SCAN+rVV10 with PAW at 450 eV, in the DFT code. The learned potential PET-MAD searched for the face's reconstruction and the film's placing, and DFT relaxed the lowest that it found, with the ceramic's lower half held and the film's outer layers rigid. There is no dipole correction. Each material's crystal and surface energy, and an insulator's band edges, were calculated once beforehand, and aren't among this design's timed runs.", "check_against_measurements": {"summary": "The work of adhesion was compared with published wetting, mostly read at second hand (Harding 1970, Ogino 1973, Li 1992, Gladkikh 2015, and others). Nearly all is of liquid drops, whose works were divided by 0.78, the median ratio of the liquids' measured tensions to the calculated surface energies. On 46 pairs, changes were 0.73 J/m² off, against 0.84 for predicting none, but changes of substrate alone were no better than predicting none, and Fe, Co and Ni on silica came out about 1 J/m² too low. So the least change is supported only for a change of metal. A single contact angle, fitted to all pairs, does better, at 0.60. Pairs that reacted in the laboratory were left out, though some are allowed here, such as Ti on MgO. The angle was not scored, and the height and the barrier are unchecked. Three pairs that were found later, on Y₂O₃ and BaTiO₃, were missed by 0.4 to 0.6 J/m², and leave those figures nearly as they are. Only 16 of the listed crystals were compared, so the rest are unchecked, as are films of Sb, Bi and compounds.", "properties": {"work of adhesion": {"bar": "missed, with an error in a change of 0.73 J/m² where at most 0.45 was allowed, and 73% of signs right where 80% were needed", "least_change_taken_as_resolved": "0.8 J/m²"}}, "failed": {"a work of adhesion's change between two substrates": "an error in a change of 0.68 J/m², against a bar of 0.45 and 0.60 for predicting no change"}}, "warnings": ["The pair was screened for reactions by a potential with no spin, which can miss this metal's."], "work_of_adhesion_J_per_m2": 1.53, "work_to_part_J_per_m2": 1.53, "work_to_part_before_sides_relax_J_per_m2": 2.07, "work_to_part_by_PET_MAD_J_per_m2": 1.12, "contact_angle_degrees": 112, "metal_surface_energy_J_per_m2": 2.47, "ceramic_surface_energy_mean_of_both_faces_J_per_m2": 2.51, "first_layer_above_highest_ceramic_atom_angstrom": 1.7, "first_layer_to_nearest_ceramic_atom": {"Ni–O": {"least_angstrom": 1.98, "mean_angstrom": 2.33}, "Ni–Al": {"least_angstrom": 2.6, "mean_angstrom": 2.83}}, "area_angstrom2": 71.2, "film_principal_strains": [0.0338, -0.0549], "angle_as_laid_between_film_shortest_in_plane_bond_and_face_shortest_repeat_degrees": 25.4, "k_mesh": [3, 3, 1], "electron_barrier_with_HSE06_edges_eV": 3.41, "ceramic_HSE06_gap_on_its_mesh_eV": 8.16, "barrier_range_over_the_middle_atoms_eV": 0.31, "barrier_definition": "The bulk's HSE06 conduction edge, lined up on the electrostatic potential at the slab's middle atoms, less the slab's r²SCAN+rVV10 Fermi level. The range is the span of those atoms' line-ups. That span is between single sites of a thin, relaxed slab, and isn't the mean's error. In 101 test designs the innermost atoms alone moved the mean by at most about 0.25 eV.", "bulk_HSE06_and_r2SCAN_edges_seconds_on_16_CPUs": 27, "structure_relaxed_by_PET_MAD": {"cell_angstrom": [[-6.465, 5.094, 0.0], [-7.506, -5.094, 0.0], [0.0, 0.0, 27.626]], "elements": ["O", "O", "O", "O", "O", "O", "Al", "Al", "Al", "Al", "Al", "Al", "Al", "Al", "O", "O", "O", "O", "O", "O", "O", "O", "O", "O", "O", "O", "Al", "Al", "Al", "Al", "Al", "Al", "Al", "Al", "O", "O", "O", "O", "O", "O", "O", "O", "O", "O", "O", "O", "Al", "Al", "Al", "Al", "Al", "Al", "Al", "Al", "O", "O", "O", "O", "O", "O", "O", "O", "O", "O", "O", "O", "Al", "Al", "Al", "Al", "Al", "Al", "Al", "Al", "O", "O", "O", "O", "O", "O", "Ni", "Ni", "Ni", "Ni", "Ni", "Ni", "Ni", "Ni", "Ni", "Ni", "Ni", "Ni", "Ni", "Ni", "Ni", "Ni", "Ni", "Ni", "Ni", "Ni", "Ni", "Ni", "Ni", "Ni", "Ni", "Ni", "Ni", "Ni", "Ni", "Ni", "Ni", "Ni", "Ni", "Ni", "Ni", "Ni", "Ni", "Ni", "Ni", "Ni", "Ni", "Ni", "Ni", "Ni", "Ni", "Ni", "Ni", "Ni", "Ni", "Ni", "Ni", "Ni", "Ni", "Ni", "Ni", "Ni"], "positions_angstrom": [[-1.748, -0.003, 5.5], [-8.734, -0.003, 5.5], [-4.003, 1.808, 5.752], [-10.989, 1.808, 5.752], [-5.955, 3.285, 5.753], [-6.476, -1.809, 5.753], [-2.392, 1.327, 6.387], [-9.378, 1.327, 6.387], [-8.089, -1.332, 6.388], [-7.568, 3.762, 6.388], [-11.724, -1.608, 6.476], [-4.738, -1.608, 6.476], [-5.741, 1.606, 6.475], [-6.262, -3.488, 6.475], [-8.024, -3.317, 7.044], [-7.503, 1.777, 7.044], [-9.964, -1.778, 7.046], [-2.978, -1.778, 7.046], [-5.24, -0.0, 7.277], [-12.226, -0.0, 7.277], [-4.98, 2.546, 7.971], [-5.5, -2.548, 7.971], [-7.736, -0.761, 8.097], [-7.215, 4.333, 8.097], [-2.744, 0.761, 8.097], [-9.729, 0.761, 8.097], [-5.553, 4.073, 8.82], [-6.073, -1.021, 8.82], [-4.406, 1.021, 8.821], [-11.392, 1.021, 8.821], [-8.446, -4.03, 8.76], [-7.925, 1.064, 8.76], [-9.541, -1.064, 8.76], [-2.555, -1.064, 8.76], [-6.23, 0.78, 9.521], [-6.75, -4.314, 9.521], [-11.235, -0.78, 9.521], [-4.249, -0.78, 9.521], [-8.993, -2.547, 9.713], [-8.472, 2.547, 9.713], [-1.746, 0.0, 10.282], [-8.735, -0.0, 10.282], [-3.991, 1.758, 10.488], [-10.982, 1.764, 10.483], [-5.961, 3.33, 10.483], [-6.488, -1.758, 10.488], [-2.307, 1.5, 11.183], [-9.296, 1.501, 11.175], [-8.175, -1.499, 11.183], [-7.648, 3.591, 11.171], [-11.671, -1.494, 11.187], [-4.697, -1.495, 11.188], [-5.784, 1.494, 11.192], [-6.314, -3.599, 11.184], [-8.005, -3.32, 11.894], [-7.478, 1.778, 11.883], [-9.979, -1.776, 11.9], [-3.003, -1.777, 11.877], [-5.241, -0.001, 12.118], [-12.226, 0.001, 12.083], [-4.972, 2.544, 12.71], [-5.512, -2.548, 12.712], [-7.764, -0.779, 12.92], [-7.258, 4.298, 12.906], [-2.714, 0.783, 12.925], [-9.687, 0.798, 12.91], [-5.514, 4.037, 13.649], [-6.032, -1.046, 13.663], [-4.446, 1.054, 13.682], [-11.431, 1.048, 13.641], [-8.432, -4.006, 13.532], [-7.905, 1.103, 13.52], [-9.543, -1.095, 13.546], [-2.581, -1.098, 13.506], [-6.281, 0.771, 14.239], [-6.798, -4.382, 14.208], [-11.19, -0.722, 14.194], [-4.2, -0.772, 14.229], [-8.974, -2.554, 14.448], [-8.479, 2.555, 14.43], [-7.597, 3.421, 15.978], [-10.23, 3.875, 16.096], [-11.769, 1.989, 16.108], [-5.982, 5.308, 16.078], [-10.79, 6.088, 16.258], [-12.611, 4.11, 16.23], [-14.257, 2.443, 16.103], [-8.426, 5.573, 16.208], [-13.193, 6.314, 16.114], [-14.98, 4.626, 16.201], [-9.145, 7.767, 16.124], [-9.349, 1.672, 15.992], [-17.427, 4.88, 16.07], [-11.655, 8.188, 16.095], [-6.388, 3.923, 18.038], [-8.827, 4.237, 18.108], [-10.497, 2.469, 18.099], [-12.17, 0.613, 18.111], [-9.553, 6.452, 18.208], [-11.271, 4.652, 18.171], [-12.97, 2.786, 18.133], [-7.117, 6.105, 18.139], [-12.045, 6.849, 18.165], [-13.708, 5.006, 18.182], [-15.408, 3.205, 18.156], [-14.49, 7.168, 18.068], [-16.201, 5.399, 18.095], [-10.345, 8.624, 18.099], [-5.05, 4.366, 20.125], [-7.508, 4.73, 20.125], [-9.191, 2.91, 20.125], [-10.874, 1.091, 20.125], [-8.282, 6.913, 20.125], [-9.965, 5.094, 20.125], [-11.648, 3.274, 20.125], [-13.331, 1.455, 20.125], [-10.74, 7.277, 20.125], [-12.423, 5.457, 20.125], [-14.106, 3.638, 20.125], [-13.198, 7.64, 20.125], [-14.881, 5.821, 20.125], [-16.564, 4.002, 20.125], [-7.81, 3.396, 22.126], [-10.268, 3.759, 22.126], [-11.951, 1.94, 22.126], [-6.127, 5.215, 22.126], [-11.043, 5.942, 22.126], [-12.726, 4.123, 22.126], [-14.409, 2.304, 22.126], [-8.585, 5.579, 22.126], [-13.501, 6.306, 22.126], [-15.184, 4.487, 22.126], [-9.36, 7.762, 22.126], [-9.493, 1.576, 22.126], [-17.641, 4.851, 22.126], [-11.818, 8.126, 22.126]]}, "structure_relaxed_by_DFT": {"cell_angstrom": [[-6.465, 5.094, 0.0], [-7.506, -5.094, 0.0], [0.0, 0.0, 27.626]], "elements": ["O", "O", "O", "O", "O", "O", "Al", "Al", "Al", "Al", "Al", "Al", "Al", "Al", "O", "O", "O", "O", "O", "O", "O", "O", "O", "O", "O", "O", "Al", "Al", "Al", "Al", "Al", "Al", "Al", "Al", "O", "O", "O", "O", "O", "O", "O", "O", "O", "O", "O", "O", "Al", "Al", "Al", "Al", "Al", "Al", "Al", "Al", "O", "O", "O", "O", "O", "O", "O", "O", "O", "O", "O", "O", "Al", "Al", "Al", "Al", "Al", "Al", "Al", "Al", "O", "O", "O", "O", "O", "O", "Ni", "Ni", "Ni", "Ni", "Ni", "Ni", "Ni", "Ni", "Ni", "Ni", "Ni", "Ni", "Ni", "Ni", "Ni", "Ni", "Ni", "Ni", "Ni", "Ni", "Ni", "Ni", "Ni", "Ni", "Ni", "Ni", "Ni", "Ni", "Ni", "Ni", "Ni", "Ni", "Ni", "Ni", "Ni", "Ni", "Ni", "Ni", "Ni", "Ni", "Ni", "Ni", "Ni", "Ni", "Ni", "Ni", "Ni", "Ni", "Ni", "Ni", "Ni", "Ni", "Ni", "Ni", "Ni", "Ni"], "positions_angstrom": [[-1.748, -0.003, 5.5], [-8.734, -0.003, 5.5], [-4.003, 1.808, 5.752], [-10.989, 1.808, 5.752], [-5.955, 3.285, 5.753], [-6.476, -1.809, 5.753], [-2.392, 1.327, 6.387], [-9.378, 1.327, 6.387], [-8.089, -1.332, 6.388], [-7.568, 3.762, 6.388], [-11.724, -1.608, 6.476], [-4.738, -1.608, 6.476], [-5.741, 1.606, 6.475], [-6.262, -3.488, 6.475], [-8.024, -3.317, 7.044], [-7.503, 1.777, 7.044], [-9.964, -1.778, 7.046], [-2.978, -1.778, 7.046], [-5.24, -0.0, 7.277], [-12.226, -0.0, 7.277], [-4.98, 2.546, 7.971], [-5.5, -2.548, 7.971], [-7.736, -0.761, 8.097], [-7.215, 4.333, 8.097], [-2.744, 0.761, 8.097], [-9.729, 0.761, 8.097], [-5.553, 4.073, 8.82], [-6.073, -1.021, 8.82], [-4.406, 1.021, 8.821], [-11.392, 1.021, 8.821], [-8.446, -4.03, 8.76], [-7.925, 1.064, 8.76], [-9.541, -1.064, 8.76], [-2.555, -1.064, 8.76], [-6.23, 0.78, 9.521], [-6.75, -4.314, 9.521], [-11.235, -0.78, 9.521], [-4.249, -0.78, 9.521], [-8.993, -2.547, 9.713], [-8.472, 2.547, 9.713], [-1.746, 0.0, 10.27], [-8.734, -0.001, 10.271], [-3.988, 1.761, 10.475], [-10.979, 1.765, 10.471], [-5.965, 3.328, 10.472], [-6.492, -1.762, 10.474], [-2.304, 1.497, 11.187], [-9.293, 1.501, 11.178], [-8.176, -1.498, 11.187], [-7.651, 3.592, 11.177], [-11.67, -1.501, 11.184], [-4.694, -1.499, 11.186], [-5.787, 1.497, 11.19], [-6.316, -3.595, 11.183], [-8.005, -3.319, 11.885], [-7.479, 1.776, 11.873], [-9.981, -1.777, 11.888], [-3.001, -1.776, 11.867], [-5.243, -0.002, 12.087], [-12.226, -0.001, 12.062], [-4.973, 2.546, 12.689], [-5.508, -2.549, 12.684], [-7.765, -0.783, 12.901], [-7.253, 4.303, 12.886], [-2.717, 0.78, 12.9], [-9.693, 0.789, 12.884], [-5.506, 4.052, 13.617], [-6.024, -1.04, 13.64], [-4.455, 1.043, 13.657], [-11.437, 1.042, 13.615], [-8.434, -4.008, 13.528], [-7.901, 1.092, 13.511], [-9.551, -1.091, 13.534], [-2.585, -1.09, 13.502], [-6.273, 0.76, 14.213], [-6.788, -4.372, 14.188], [-11.198, -0.718, 14.189], [-4.212, -0.764, 14.202], [-8.993, -2.553, 14.43], [-8.487, 2.548, 14.398], [-7.618, 3.424, 15.979], [-10.217, 3.866, 16.116], [-11.783, 1.999, 16.141], [-5.993, 5.285, 16.083], [-10.811, 6.077, 16.265], [-12.615, 4.114, 16.241], [-14.258, 2.424, 16.106], [-8.439, 5.576, 16.2], [-13.218, 6.31, 16.135], [-15.002, 4.62, 16.204], [-9.154, 7.767, 16.108], [-9.364, 1.66, 15.976], [-17.455, 4.882, 16.094], [-11.674, 8.18, 16.135], [-6.367, 3.911, 18.063], [-8.81, 4.258, 18.128], [-10.488, 2.462, 18.119], [-12.168, 0.626, 18.13], [-9.549, 6.457, 18.201], [-11.272, 4.652, 18.18], [-12.961, 2.797, 18.152], [-7.116, 6.099, 18.147], [-12.04, 6.838, 18.188], [-13.715, 5.003, 18.189], [-15.407, 3.198, 18.162], [-14.499, 7.179, 18.079], [-16.183, 5.388, 18.096], [-10.346, 8.632, 18.119], [-5.034, 4.374, 20.154], [-7.491, 4.738, 20.154], [-9.174, 2.919, 20.154], [-10.857, 1.099, 20.154], [-8.266, 6.921, 20.154], [-9.949, 5.102, 20.154], [-11.632, 3.282, 20.154], [-13.315, 1.463, 20.154], [-10.724, 7.285, 20.154], [-12.407, 5.466, 20.154], [-14.09, 3.646, 20.154], [-13.182, 7.649, 20.154], [-14.864, 5.829, 20.154], [-16.548, 4.01, 20.154], [-7.794, 3.404, 22.155], [-10.252, 3.768, 22.155], [-11.935, 1.948, 22.155], [-6.111, 5.223, 22.155], [-11.027, 5.951, 22.155], [-12.71, 4.132, 22.155], [-14.392, 2.312, 22.155], [-8.569, 5.587, 22.155], [-13.484, 6.315, 22.155], [-15.167, 4.495, 22.155], [-9.344, 7.77, 22.155], [-9.477, 1.584, 22.155], [-17.625, 4.859, 22.155], [-11.801, 8.134, 22.155]]}, "run_times": ["search of a film's placings with PET-MAD (136 atoms): 131 s on 16 vCPUs (Intel Xeon).", "r²SCAN+rVV10 relaxation of a slab (136 atoms): 429 s on 60 vCPUs (AMD EPYC).", "r²SCAN+rVV10 relaxation of a slab, 4 runs (56 to 80 atoms): 54 to 753 s each on 16 vCPUs (AMD EPYC).", "r²SCAN+rVV10 levels of a slab (136 atoms): 185 s on 60 vCPUs (AMD EPYC)."]}